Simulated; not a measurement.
{"formula": "Mg2Au2Al3", "space_group": "C2/m", "property": "Mössbauer parameters", "of": {"nucleus": "197Au"}, "method": {"name": "r²SCAN", "program": "dft", "known_error": "Those of linear gold(I) were 11 to 38% too small, and those of square-planar gold(III) up to 1.9 mm/s off, most of all where the measured one is near zero."}, "notes": ["Spin–orbit coupling is left out, which can move the gradients at and beside Au. In our tests it moved some heavy elements' by next to nothing, and Bi's in Bi₂Se₃ by over half.", "The line was fitted to shifts from −1.47 to +2.45 mm/s, so one outside that range may be further off."], "values": {"sites": {"Au": {"isomer_shift_mm_per_s": null, "quadrupole_splitting_mm_per_s": -1.14, "Vzz_1e21_V_per_m2": -10.7, "asymmetry": 0.17, "Vzz_axis": "along b"}}}, "structure": {"cell": {"a": 9.601, "b": 4.172, "c": 6.923, "beta": 114.05}, "sites": [["Mg", "4i", 0.3459, 0, 0.2009], ["Au", "4i", 0.3588, 0, 0.7851], ["Al", "2a", 0, 0, 0], ["Al", "4i", 0.1188, 0, 0.4435]], "relaxed_in": "r²SCAN", "starting_structure": "a calculated one from the Alexandria database"}, "ground_state": {"method": "r²SCAN", "program": "dft", "energy_above_hull_meV_per_atom": 53, "magnetic_order": "none"}, "notes_on_the_results": {"notes": ["The parameters are for atoms at rest. Velocities are for the γ ray of 77.3 keV. The splitting has the sign of eQVzz, for the ground level's tabulated quadrupole moment Q of +547 mb (Stone, IAEA, INDC(NDS)-0833, 2021).", "At Au the isomer shift comes out as +5.07 mm/s.", "By Löwdin's projections in the DFT code, Au's d orbitals hold 9.62 electrons, and dxy + dx²−y² − (dxz + dyz)/2 − dz² is +0.04, with z along the axis of Vzz. These counts move charge from anions to cations, so they compare only between sites with like neighbours, and to about 0.03 electron. A positive imbalance makes Vzz more positive, but uneven p orbitals, which aren't counted, often outweigh it.", "The isomer shift is against a source in Pt, from the density at the nucleus by a straight line that is fitted to the measured shifts of 12 sites. It misses those by nearly a fifth of their range, so the shift isn't given as a value."]}, "run_times": {"this_property": ["r²SCAN single point with electric field gradients (7 atoms, 3,200 k-points): 96 s on 4 vCPUs (Intel Xeon).", "r²SCAN single point with electric field gradients on a coarser k-mesh as a check (7 atoms, 1,536 k-points): 40 s on 4 vCPUs (Intel Xeon).", "r²SCAN single point (7 atoms, 720 k-points): 8 s on 16 vCPUs (AMD EPYC).", "Together these used 11 vCPU-minutes."]}}